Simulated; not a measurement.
{"formula": "Ag2Cu2TeO6", "space_group": "C2/m", "property": "band gap", "method": {"name": "HSE06, without phonons or spin–orbit coupling, but for the values that name the coupling", "program": "dft", "known_error": "In our tests on nine magnetic oxides of copper, HSE06's gap was always wider than the measured one, by 1.4 eV on average."}, "notes": ["Whether the gap is direct is judged in the zone of the magnetic cell, which is twice as large as the crystal's primitive cell and folds its bands.", "That is with the moments along c, and is only an estimate, since a magnet's band edges may be other states in the two methods.", "The remaining notes are on the crystal's structure and ground state.", "r²SCAN binds monovalent Cu in oxides too weakly against divalent Cu and the metal, by about 0.1 eV for each Cu atom in our test against measurement. So it makes Cu₂O unstable against CuO and Cu, though the real one is stable.", "r²SCAN can choose the wrong magnetic order, or give one to a crystal that really has none."], "values": {"band_gap_eV": 2.29, "gap_type": "indirect", "least_direct_gap_eV": 2.44, "band_gap_with_spin_orbit_eV": 2.28, "sizes_of_the_largest_moments_within_atomic_spheres_μB": {"Cu": 0.74, "O": 0.11}}, "structure": {"cell": {"a": 5.617, "b": 8.763, "c": 6.17, "beta": 83.73}, "sites": [["Ag", "4g", 0, 0.1716, 0], ["Cu", "4h", 0, 0.336, 0.5], ["Te", "2c", 0, 0, 0.5], ["O", "4i", 0.2973, 0, 0.6391], ["O", "8j", 0.1319, 0.1645, 0.3132]], "relaxed_in": "r²SCAN", "starting_structure": "a calculated one, made by putting other elements into a structure from the Materials Project or the Crystallography Open Database and relaxing it with the learned potential PET-OMat"}, "ground_state": {"method": "r²SCAN", "program": "dft", "energy_above_hull_meV_per_atom": 11, "band_gap_eV": 0.99, "band_gap_with_spin_orbit_eV": 0.98, "magnetic_order": "antiferromagnetic"}, "notes_on_the_results": {"notes": ["The gap with spin–orbit coupling is HSE06's, less the 0.01 eV that the coupling takes from the gap in r²SCAN on this structure."]}, "run_times": {"this_property": ["HSE06 single point with band energies (22 atoms, 24 k-points, bands at 5 k-points, spin-polarised): 92 s on 16 vCPUs (AMD EPYC)."]}}